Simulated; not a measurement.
{"material": "amorphous Si₃N₄", "defect": "interstitial H", "method": "These results are calculated by density functional theory, in the hybrid HSE06 unless a key names another functional. The film is modelled by 6 periodic cells, with no surface, which were chosen from 32 for a low energy, a wide gap and few dangling bonds. First learned NEP potentials quenched them from the melt at about 20 K/ps and a chosen density, with springs against gas molecules, and the learned PET-MAD-S 1.6 annealed those. r²SCAN then aged each by keeping whichever of over 100 local disturbances lowered it, and r²SCAN+rVV10 relaxed it to zero stress. Plain r²SCAN then relaxed its atoms once more. Each site is a random hollow of a cell. The film only relaxes about the defect, and isn't melted or annealed with it, so an impurity that was there during growth may be bonded otherwise. The search can move the defect by a bond or more, and to another place at each charge. Our plane-wave PAW DFT code relaxed each charge at fixed volume and spin, first in r²SCAN (500 eV) from distorted starts and from the neighbouring charges' structures, and then in HSE06 (450 eV) from the best of those, at Γ. Spin–orbit coupling and zero-point motion are left out. Charged cells have Kumagai and Oba's correction, and vertical levels that of Gake et al., both in our own code, with the film's dielectric constants from perturbation theory in r²SCAN, at Γ in one to three of its cells.", "known_error": "In our tests, mostly on vacancies, H and main-group guests in oxides and nitrides, a site's thermodynamic level in HSE06 moved by 0.05 eV in VASP at the same structures (root mean square), by 0.2 in a cell four times as large, and by 0.2 with 60% more starts, which moved a mean of six sites by 0.1. Most hardly moved, and a few by 1 eV or more. Those starts moved HSE06's vertical levels by 0.4 eV, and formation energies in both HSE06 and r²SCAN by 0.2, apart from two sites in Si₃N₄. Where we compared them, HSE06's gaps of such cells lay from about 1.5 eV under measured ones (SiO₂ and AlN) to about 1 over (Nb₂O₅), so whether a level near an edge is in a real film's gap isn't settled.", "check_against_measurements": "We found no measured level of an identified defect in an amorphous nitride. In HSE06, eleven vertical levels in amorphous oxides were 0.9 eV from measured absorption, photoemission and detrapping energies (root mean square), which misses our bar of 0.6, though an absorption also has the attraction that these leave out. The error in a change was 1.2 eV, against 2.1 for predicting none. HSE06's thermodynamic levels in two silicate glasses failed against redox potentials in melts: under 80% of pairs were in order, and changes were worse than predicting none. A melt compensates each charge and these cells don't, and the errors follow the defect's charge, by about 1 eV for each unit.", "definitions": "A level is the Fermi level at which two relaxed charges are equal in energy, whatever barrier lies between them. A vertical level keeps the atoms of its first charge, and has no attraction between electron and hole. Each method's edges are its own highest filled and lowest empty levels of the same cell with nothing added. They can be tail states, and they and the film's own traps can lie on the miscoordinated atoms that a fast quench leaves. U is the level at which a charge gains an electron less that at which it loses one. It is given only at sites where every carrier is on or beside the defect, so its mean needn't be the difference of the mean levels. A carrier counts as spread if under about half of it lies in a sphere of 15 atoms' volume. So small a cell can't hold a shallow, hydrogen-like state. A state with no unpaired electron is spin-restricted. Each method has its own state of each charge, which is the lowest that it found, except that one with a spread carrier has to be 0.7 eV lower to count, and one with a carrier trapped elsewhere 0.5 eV. Charges that weren't tried can be lower, as the film itself can trap further carriers. A bond is any contact within 0.45 Å of the covalent radii's sum that no third atom bridges at over 80°. Formation energies have the Fermi level at the method's own valence edge, and exchange atoms with H₂ molecules. They leave out what the glass itself gained, where undoing the defect shows a gain. An atom's spin or share is that in its Voronoi cell.", "charges_tried": ["+1", "0", "−1"], "site": "10 of 12", "place_angstrom": [0.26, 7.1, 8.27], "the_host_cells_atoms_by_number_of_bonds_in_r2scan": {"N": {"2": 3, "3": 56, "4": 5}, "Si": {"4": 46, "5": 2}}, "structure_before_relaxing_made_from_the_r2scan_host": {"lattice_angstrom": [[10.895, -0.11, -0.23], [-0.111, 10.593, 0.037], [-0.231, 0.037, 10.568]], "positions_angstrom": {"N1": [8.18, 4.23, 0.93], "N2": [6.52, 0.1, 9.46], "N3": [7.82, 9.2, 4.79], "N4": [3.16, 2.53, 0.58], "N5": [0.16, 4.86, 8.09], "N6": [5.73, 0.32, 6.84], "N7": [5.23, 3.56, 2.25], "N8": [5.9, 0.13, 4.06], "N9": [1.57, 10.33, 7.78], "N10": [7.11, 6.58, 0.59], "N11": [5.29, 4.15, 7.15], "N12": [2.09, 9.65, 10.44], "N13": [7.27, 9.54, 2.02], "N14": [4.32, 7.58, 6.56], "N15": [3.23, 3.65, 5.17], "N16": [2.48, 4.24, 2.72], "N17": [7.47, 2.34, 8.16], "N18": [1.25, 0.19, 2.22], "N19": [9.86, 2.35, 6.88], "N20": [9.54, 6.27, 9.98], "N21": [8.59, 1.46, 0.4], "N22": [4.88, 6.47, 9.06], "N23": [1.02, 7.09, 6.51], "N24": [9.58, 3.28, 4.01], "N25": [4.81, 5.26, 4.49], "N26": [6.9, 1.74, 2.34], "N27": [1.92, 1.7, 6.45], "N28": [6.91, 8.38, 7.76], "N29": [8.71, 10.39, 7.96], "N30": [4.51, 9.2, 8.72], "N31": [4.66, 8.19, 0.63], "N32": [4.71, 6.1, 1.79], "N33": [8.92, 7.16, 2.11], "N34": [7.29, 5.13, 8.63], "N35": [2.18, 9.92, 4.8], "N36": [9.76, 3.53, 9.56], "N37": [10.87, 2.75, 1.55], "N38": [7.17, 5.26, 3.31], "N39": [8.37, 8.78, 10.25], "N40": [5.85, 2.62, 10.38], "N41": [7.79, 4.11, 5.99], "N42": [1.22, 1.8, 4.05], "N43": [1.27, 2.48, 8.97], "N44": [5.33, 8.03, 3.6], "N45": [9.33, 7.93, 6.5], "N46": [3.6, 4.05, 9.38], "N47": [-0.28, 8.82, 8.97], "N48": [2.66, 8.55, 2.48], "N49": [1.31, 4.8, 0.21], "N50": [10.42, 10.21, 5.78], "N51": [2.99, 6.85, 4.39], "N52": [9.47, 0.51, 3.03], "N53": [5.72, 2.46, 4.88], "N54": [2.82, 5.52, 7.28], "N55": [0.02, 5.5, 2.73], "N56": [2.38, 7.81, 8.79], "N57": [3.78, 1.49, 3.0], "N58": [8.13, 1.24, 5.53], "N59": [3.88, 1.31, 8.79], "N60": [9.49, 5.95, 4.81], "N61": [0.95, 4.51, 5.32], "N62": [0.29, 7.95, 4.06], "N63": [0.25, 8.2, 1.18], "N64": [6.75, 6.78, 5.57], "Si65": [7.53, 9.54, 8.91], "Si66": [2.08, 3.61, 10.06], "Si67": [6.29, 0.96, 5.51], "Si68": [5.5, 5.11, 2.94], "Si69": [5.27, 7.87, 7.98], "Si70": [10.62, 7.15, 2.35], "Si71": [8.03, 5.71, 1.96], "Si72": [4.94, 7.01, 5.02], "Si73": [5.34, 6.65, 0.23], "Si74": [1.35, 0.1, 6.06], "Si75": [7.65, 8.09, 6.18], "Si76": [7.79, 5.53, 4.99], "Si77": [4.2, 5.05, 8.19], "Si78": [5.13, 0.16, 8.33], "Si79": [10.46, 7.28, 5.35], "Si80": [6.63, 3.06, 1.33], "Si81": [-0.21, 3.17, 8.38], "Si82": [4.85, 3.74, 5.55], "Si83": [8.1, 0.59, 1.91], "Si84": [1.75, 2.88, 5.28], "Si85": [2.38, 0.58, 3.5], "Si86": [2.02, 8.28, 4.08], "Si87": [7.11, 1.65, 9.69], "Si88": [3.44, 8.7, 9.91], "Si89": [10.62, 5.05, 9.49], "Si90": [6.99, 3.97, 7.55], "Si91": [8.9, 2.9, 5.45], "Si92": [9.89, 9.35, 7.28], "Si93": [9.53, 2.9, 0.5], "Si94": [7.93, 5.56, 10.0], "Si95": [7.91, 8.21, 1.15], "Si96": [9.12, -0.08, 4.68], "Si97": [0.98, 4.37, 1.87], "Si98": [1.35, 9.15, 8.96], "Si99": [4.19, 7.75, 2.26], "Si100": [2.68, 7.22, 7.19], "Si101": [3.54, 2.98, 2.14], "Si102": [11.0, 1.32, 2.58], "Si103": [2.93, 5.1, 4.26], "Si104": [5.48, 1.63, 3.37], "Si105": [6.51, 9.3, 3.63], "Si106": [1.56, 9.36, 1.39], "Si107": [1.18, 5.39, 6.84], "Si108": [2.27, 1.35, 8.1], "Si109": [10.42, 4.69, 4.07], "Si110": [8.53, 1.32, 7.27], "Si111": [9.9, 7.98, 10.1], "Si112": [4.21, 2.55, 9.93], "H113": [0.26, 7.1, 8.27]}}, "gap_in_hse06_ev": 4.14, "gap_in_r2scan_ev": 3.26, "levels": [{"charges": "+1/0", "above_valence_edge_in_hse06_ev": 2.66, "below_conduction_edge_in_hse06_ev": 1.48, "above_valence_edge_in_r2scan_ev": 1.95}, {"charges": "0/−1", "above_valence_edge_in_hse06_ev": 1.13, "below_conduction_edge_in_hse06_ev": 3.01, "above_valence_edge_in_r2scan_ev": 0.55}, {"charges": "+1/−1", "above_valence_edge_in_hse06_ev": 1.89, "below_conduction_edge_in_hse06_ev": 2.25, "above_valence_edge_in_r2scan_ev": 1.25}], "vertical_levels": [{"from_charge": "0", "to_charge": "+1", "above_valence_edge_in_hse06_ev": 0.08, "below_conduction_edge_in_hse06_ev": 4.06}, {"from_charge": "0", "to_charge": "−1", "above_valence_edge_in_hse06_ev": 3.39, "below_conduction_edge_in_hse06_ev": 0.75}], "u_by_charge_in_hse06_ev": {"0": -1.53}, "states_in_hse06": [{"charge": "+1", "unpaired_electrons": 0, "carriers": "on or beside the defect", "lowest_of_the_charges_tried_at_fermi_levels": "below 1.89 eV", "formation_energy_in_hse06_ev": -2.04, "formation_energy_in_r2scan_ev": -1.38, "correction_included_in_hse06_ev": 0.17, "bonds_of_the_added_H": "N at 1.00 Å", "unpaired_electrons_tried_in_either_method": [0], "starts": {"HSE06": 1, "r²SCAN": 29}, "largest_force_ev_per_angstrom": 0.023, "relaxed_positions_of_atoms_that_moved_over_0.15_angstrom": {"N10": [6.98, 6.71, 0.73], "N12": [2.09, 9.8, 10.46], "N14": [4.44, 7.55, 6.39], "N30": [4.34, 9.15, 8.64], "N36": [9.69, 3.69, 9.63], "N51": [2.75, 6.82, 4.5], "N56": [2.21, 7.67, 9.35], "N61": [0.89, 4.45, 5.45], "N64": [6.9, 6.75, 5.54], "Si71": [7.95, 5.77, 1.83], "Si72": [5.3, 6.99, 4.99], "Si89": [10.82, 5.15, 9.58], "Si94": [8.36, 5.03, 9.77], "Si100": [2.82, 7.0, 6.23], "H113": [2.43, 6.93, 8.7]}}, {"charge": "0", "unpaired_electrons": 1, "carriers": "on or beside the defect", "formation_energy_in_hse06_ev": 0.62, "formation_energy_in_r2scan_ev": 0.57, "bonds_of_the_added_H": "N at 1.03 Å", "atoms_with_most_spin": [{"atom": "Si89", "spin": 0.43, "from_the_added_atom_angstrom": 2.2, "bonds": "N at 1.72, N at 1.72, N at 1.75 Å"}, {"atom": "H113", "spin": 0.19}], "other_minima": [{"uncorrected_energy_over_this_in_hse06_ev": 0.36, "unpaired_electrons": 1}], "unpaired_electrons_tried_in_either_method": [1], "starts": {"HSE06": 2, "r²SCAN": 21}, "largest_force_ev_per_angstrom": 0.031, "relaxed_positions_of_atoms_that_moved_over_0.15_angstrom": {"N10": [6.96, 6.73, 0.76], "N14": [4.46, 7.57, 6.49], "N36": [9.6, 3.53, 9.62], "N51": [2.83, 6.9, 4.7], "N56": [2.43, 7.84, 8.57], "Si71": [7.94, 5.76, 1.82], "Si72": [5.16, 7.01, 5.01], "Si89": [11.19, 5.6, 9.43], "Si94": [8.52, 4.93, 9.7], "Si100": [2.77, 7.16, 6.64], "H113": [1.92, 7.03, 8.95]}}, {"charge": "−1", "unpaired_electrons": 0, "lowest_of_the_charges_tried_at_fermi_levels": "above 1.89 eV", "formation_energy_in_hse06_ev": 1.75, "formation_energy_in_r2scan_ev": 1.12, "correction_included_in_hse06_ev": 0.18, "bonds_of_the_added_H": "Si at 1.43 Å", "unpaired_electrons_tried_in_either_method": [0], "starts": {"HSE06": 1, "r²SCAN": 19}, "largest_force_ev_per_angstrom": 0.031, "relaxed_positions_of_atoms_that_moved_over_0.15_angstrom": {"N10": [6.95, 6.74, 0.77], "N36": [9.59, 3.53, 9.61], "N56": [2.45, 7.98, 8.64], "Si71": [7.94, 5.76, 1.81], "Si89": [11.18, 5.59, 9.46], "Si94": [8.52, 4.93, 9.7], "H113": [1.13, 6.85, 9.57]}}]}